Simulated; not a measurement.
{"property": "XPS core-level shifts at a defect", "host": "wurtzite GaN", "formula": "GaN", "space_group": "P6_3mc", "defect": "Mg on a site of Ga next to a vacancy of N", "symbol": "Mg_Ga–v_N(+2)", "charge": 2, "series": ["Core-level shifts of Mg in wurtzite GaN", "Core-level shifts of the host's atoms around a guest on a site of Ga next to a vacancy of N in wurtzite GaN"], "method": "Every value is calculated by DFT, and not measured, in the plane-wave PAW program VASP 6.6.1. The cell has 156 sites, on a lattice from r²SCAN in our DFT code, with one mean-value k-point, a cutoff of 410 eV, a finer grid for the density than usual and the PAW files Ga_d_GW, Mg_GW and N. The start is the lowest state of this charge in an earlier search of many sites, shapes and spins, in r²SCAN and HSE06. Its relaxation is in the meta-GGA r²SCAN, as a closed shell. That state's bonds, charges and core levels are used to choose at most three atoms, within 5.5 Å of the defect. On that structure, r²SCAN, the screened hybrid HSE06 and the GGA PBEsol give each one's binding energy as the difference of two total energies (ΔSCF), without and with a whole core hole. Its electron leaves the cell, the valence electrons relax, and the atoms and the other core electrons are held. The hole has no spin, and there is no spin–orbit coupling. Such an energy holds a constant of the PAW file, so only its shift is given, from a reference in the same supercell. Our own code aligns each cell with the perfect one by its far atoms' core levels, and takes out the potential of a charged defect's images, as Kumagai and Oba's point charges (Phys. Rev. B 89, 195205) in the crystal's calculated static permittivity. Bader charges are from critic2, with the smooth valence density summed in the whole density's basins, so they can differ from all-electron ones. The warm-ups start from neutral atoms' density, which in a charged cell draws a harmless warning from VASP's mixer (BRMIX).", "definitions": "A positive shift is to a higher binding energy. It's that between two peaks of one sample, with one Fermi level, in the limit of few defects. A defect that moves the Fermi level also moves all the peaks together, which isn't counted. A charged defect's own potential is counted, with no screening by free carriers or by a nearby defect of the other sign. The initial-state part is from the Kohn–Sham core level in the ground state, and the screening part is the rest, which is negative where the electrons screen the hole better than at the reference. The final state is the one that an SCF with a closed shell reached, and there are no satellites, widths or intensities. Few atoms lie beside a dilute defect, so a shift doesn't show that its peak could be seen. A small v is a vacancy.", "lab_check": "This method missed its lab check, whose mark was a mean miss of 25%. On 36 shifts of a host's atom with one or two known bonds changed, r²SCAN's mean miss was 0.63 eV, or 56% of the measured shifts' mean size (59% in HSE06 and 52% in PBEsol). Of the 34 that were measured at 0.3 eV or more, it gave 33 the right sign and 1 almost no shift, but it gave the smaller shift of Si–H in silicon the wrong sign. All are lines of O, C, Si, Ge or As, so no metal's line was checked, and none was measured at a lone defect in a bulk crystal. They are of the same bond at a surface, at an interface or in a film, where its strain, screening and charge differ. Our shift was too large in 13 of the 14 where our defect was charged (mostly O–H), and too small in 15 of the 22 where it was neutral. On 6 shifts between two forms of a guest, mostly in heavily doped or implanted samples, r²SCAN's mean miss was 2.55 eV (89%), with every sign right. Most of that miss is from two shifts in SiO₂ between forms of opposite charge, which it made about 2.5 times too large.", "known_error": "In our tests in r²SCAN, a cell about twice as large moved 35 shifts at 16 charged defects by a mean 0.02 eV (1.5% of their mean size) and at most 0.08, and 12 shifts at 6 neutral ones by a mean 0.04 eV (6%) and at most 0.15, at a deep defect in silicon. A cutoff of 600 eV with harder PAW files for the light elements moved 20 shifts by a mean 0.01 eV (0.7%). Like atoms' core levels in the perfect cells differ by up to 0.04 eV, and mostly by under 0.01, so a shift of under 0.1 eV means little. Searching 61 defects again, with three times the random moves, found a lower state at 7 of their 183 stable charges (4%).", "notes": ["In our test on one pair of gas molecules, the frozen core of this PAW file for Mg made the Mg 2p shift 13% larger than all-electron ΔSCF's in PySCF."], "lines": [{"line": "Mg 2p", "atom": "Mg1", "which": "the defect's own Mg", "neighbours_in_r²SCAN": "3 N at 1.96 to 1.97 Å", "Bader_charge_in_r²SCAN_e": 1.59, "against": "the line of Mg_Ga(-1) in the same crystal", "shift_eV": {"r²SCAN": 2.01, "HSE06": 2.1, "PBEsol": 1.97}, "agreement_between_methods": "The three methods agree on the sign. They span 0.13 eV, or 6% of their mean size.", "parts_in_r²SCAN_eV": {"initial_state": 1.99, "screening": 0.02}, "alignment_and_images_included_in_r²SCAN_eV": 0.93, "reference_sites_in_r²SCAN": [{"neighbours": "4 N at 2.03 to 2.04 Å", "Bader_charge_e": 1.62}]}, {"line": "N 1s", "atom": "N4", "which": "the N whose bonds the defect changes most, or one of several such, which is on or near a site of its own, 2.0 Å from the nearest part of the defect", "neighbours_in_r²SCAN": "3 Ga at 1.90 to 1.94 Å and 1 Mg at 1.97 Å", "Bader_charge_in_r²SCAN_e": -1.74, "against": "the line of N in the perfect crystal", "shift_eV": {"r²SCAN": 0.15, "HSE06": 0.15, "PBEsol": 0.13}, "agreement_between_methods": "The three methods agree on the sign. They span 0.02 eV, or 14% of their mean size.", "parts_in_r²SCAN_eV": {"initial_state": 0.08, "screening": 0.07}, "alignment_and_images_included_in_r²SCAN_eV": 0.56, "reference_sites_in_r²SCAN": [{"neighbours": "4 Ga at 1.95 Å", "Bader_charge_e": -1.61}]}, {"line": "Ga 2p", "atom": "Ga5", "which": "the Ga whose bonds the defect changes most, or one of several such, which is on or near a site of its own, 2.3 Å from the nearest part of the defect", "neighbours_in_r²SCAN": "3 N at 1.87 Å", "Bader_charge_in_r²SCAN_e": 1.47, "against": "the line of Ga in the perfect crystal", "shift_eV": {"r²SCAN": 1.65, "HSE06": 1.77, "PBEsol": 1.59}, "agreement_between_methods": "The three methods agree on the sign. They span 0.18 eV, or 11% of their mean size.", "parts_in_r²SCAN_eV": {"initial_state": 1.79, "screening": -0.14}, "alignment_and_images_included_in_r²SCAN_eV": 0.55, "reference_sites_in_r²SCAN": [{"neighbours": "4 N at 1.95 Å", "Bader_charge_e": 1.61}]}], "structure_in_r²SCAN": {"shape": "One Mg lies on a 4-fold site of Ga, with 3 N at 1.96 to 1.97 Å. A 4-fold site of N is empty, 2.23 Å from the Mg.", "largest_force_eV_per_Å": 0.03, "triplet_above_the_closed_shell_at_this_structure_and_k_point_eV": 1.54, "nearest_and_most_shifted_atoms": {"columns": "atom, x, y and z (Å from the defect's middle), Bader charge (e), and initial-state shift (eV; Ga 2p, Mg 2p and N 1s) from its own site in the perfect crystal, or for one of the defect's own atoms from its reference", "rows": ["Mg1 -0.915 0.528 0.355 +1.59 +1.99", "N2 -2.345 -0.587 -0.396 -1.74 -0.01", "N3 -0.659 2.326 -0.394 -1.74 +0.01", "N4 -0.663 0.381 2.307 -1.74 +0.08", "Ga5 0.906 -2.746 0.413 +1.47 +1.79", "Ga6 2.835 0.586 0.419 +1.47 +1.78", "Ga7 0.905 -0.521 -2.792 +1.50 +1.68", "Ga8 -2.265 3.180 0.272 +1.61 +0.43", "Ga9 -3.889 0.374 0.274 +1.61 +0.42", "Ga10 -0.672 2.224 2.894 +1.62 +0.42", "Ga11 -2.266 -0.532 2.894 +1.62 +0.41", "N12 2.519 -3.282 -0.366 -1.59 +1.12", "Ga13 -0.678 2.275 -2.304 +1.63 +0.46", "Ga14 -2.309 -0.549 -2.307 +1.63 +0.47", "N15 4.108 -0.537 -0.364 -1.59 +1.12", "N16 0.916 -2.374 2.250 -1.59 +1.10", "N17 2.517 0.393 2.255 -1.59 +1.10", "N18 -0.700 -3.288 -0.369 -1.59 +1.10"]}, "references": {"Mg_Ga(-1)": "One Mg lies on a 4-fold site of Ga, with 4 N at 2.03 to 2.04 Å."}, "primitive_cell_Å": ["3.1839 0.0000 0.0000", "-1.5920 2.7574 0.0000", "0.0000 0.0000 5.1846"], "supercell_matrix": [[3, -1, 1], [-2, -3, 2], [1, -2, -2]], "nearest_image_Å": 12.6}, "run_times": ["r²SCAN relaxation in VASP, with core levels and a triplet's single point, 2 runs (155 to 156 atoms): 1,164 to 1,699 s each on 16 vCPUs (AMD EPYC).", "r²SCAN relaxation of the perfect cell in VASP, with core levels (156 atoms): 701 s on 16 vCPUs (AMD EPYC).", "r²SCAN single point in VASP, and its Bader charges in critic2, 3 runs (155 to 156 atoms): 582 to 664 s each on 16 vCPUs (AMD EPYC, Intel Xeon).", "r²SCAN single points without a core hole and with each, in VASP, from a semilocal warm-up, 4 runs (155 to 156 atoms): 970 to 1,898 s each on 16 vCPUs (AMD EPYC).", "HSE06 single point without a core hole, in VASP, from a semilocal warm-up, 3 runs (155 to 156 atoms): 2,170 to 3,210 s each on 16 vCPUs (AMD EPYC, Intel Xeon).", "HSE06 single point with a core hole, in VASP, from a semilocal warm-up, 6 runs (155 to 156 atoms): 1,786 to 3,306 s each on 16 vCPUs (AMD EPYC, Intel Xeon).", "PBEsol single points without a core hole and with each, in VASP, from a semilocal warm-up, 4 runs (155 to 156 atoms): 486 to 1,306 s each on 16 vCPUs (AMD EPYC).", "PBEsol single point without a core hole, in VASP, from a semilocal warm-up (156 atoms): 181 s on 16 vCPUs (Intel Xeon)."]}